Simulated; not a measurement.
{"formula": "BeSe", "space_group": "F-43m", "property": "relaxed structure and ground state", "method": {"name": "r²SCAN", "program": "VASP 6.6.1", "in_general": "The crystal is relaxed with density functional theory in VASP, a plane-wave PAW code, using r²SCAN, a meta-GGA functional, with spin. DFT starts from a learned potential's guess (PET-MAD or PET-OMat) where that lies near the starting structure, and from the starting structure too where the guess goes far. A few collinear magnetic orders are tried wherever a moment survives, and the relaxation keeps the starting symmetry unless such an order lowers it. All this is at 0 K, for perfectly ordered crystals, without zero-point energy, spin–orbit coupling, a Hubbard U or long-range dispersion forces. VASP gives the energies, forces and stresses, and our own optimiser moves the atoms and the cell, with the stress corrected for the finite cutoff."}, "values": {"volume_Å3_per_atom": 17.27, "density_g_per_cm3": 4.23, "formation_energy_eV_per_atom": -0.939, "cohesive_energy_eV_per_atom": 4.1, "band_gap_eV": 3.13, "least_direct_gap_eV": 4.99, "magnetic_order": "none"}, "structure": {"cell": {"a": 5.17}, "sites": [["Be", "4a", 0, 0, 0], ["Se", "4c", 0.25, 0.25, 0.25]], "relaxed_in": "r²SCAN", "starting_structure": "a calculated one from the Materials Project", "before_relaxation": {"space_group": "F-43m", "cell": {"a": 5.168}, "sites": [["Be", "4a", 0, 0, 0], ["Se", "4c", 0.25, 0.25, 0.25]]}}, "notes_on_the_results": {"notes": ["Relaxed BeSe: space group F-43m, 2 atoms in the primitive cell, 17.27 Å³ per atom, 4.23 g/cm³", "Neighbours: Be has 4 Se at 2.24 Å [BeSe₄ tetrahedron]. Se has 4 Be at 2.24 Å. The shortest Be–Be distance is 3.66 Å.", "Formation energy: −0.939 eV per atom, from hcp Be (space group P6_3/mmc) and trigonal Se (space group P3_121).", "Magnetism: no moments survive from a start with parallel spins.", "Band gap (r²SCAN): 3.13 eV, indirect, from Γ to X. The least direct gap is 4.99 eV, at Γ."]}, "run_times": {"this_calculation": ["VASP, r²SCAN single point, 2 runs (2 atoms): 5 s (5×5×5 k-mesh, spin-polarised, light settings) and 5 s (8×8×8 k-mesh) on 4 vCPUs (AMD EPYC).", "The learned potential PET-OMat, finite-difference Hessian to precondition DFT's relaxation (2 atoms): 9 s on 4 vCPUs (AMD EPYC).", "VASP, r²SCAN relaxation (2 atoms, 5×5×5 k-mesh, 3 steps): 9 s on 4 vCPUs (AMD EPYC).", "VASP, r²SCAN single point with band energies (2 atoms, 7×7×7 k-mesh, bands at 79 k-points): 9 s on 4 vCPUs (AMD EPYC).", "Together these used 2.5 vCPU-minutes."]}}